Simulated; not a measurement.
{"material": "I4/mmm TaNi₂(001) on I4₁/amd Zr₉S₂(001)", "family": "joints between two conductors", "design": {"substrate": "Zr9S2", "film": "TaNi2", "fit": 1}, "method": "One abrupt interface between two stoichiometric slabs in vacuum, at 0 K, with the film strained to the substrate. Indices are on the axes of each space group's standard setting. Each crystal was relaxed beforehand in r²SCAN+rVV10 in VASP. The learned potential PET-MAD ranked its faces and endings, and with D3 chose the arrangement, and but for magnetic metals and some other magnets set the film's thinning and inner displacements and each slab's far face, which DFT holds as they are. r²SCAN+rVV10 in our DFT code (PAW, 480 eV, dipole correction) relaxed up to 6 Å on each side of the interface, and the same atoms of each slab alone, for up to three pairs of endings. The values are those of the pair with the highest work of separation less the cost of its two cuts, which is the potential's less what the bare slabs gain in DFT.", "check_against_measurements": {"summary": "The works were compared with published values for 30 pairs. The 6 pairs of solid elements, whose values rest on estimated surface energies, were 0.27 J/m² off (root mean square), but the 24 of a metal on a carbide, nitride or boride, mostly measured as liquid drops and then raised by 28% (the median by which the solid metals' calculated surface energies exceed their liquids' measured surface tensions), were 1.3 J/m² too high on average, and their differences hardly beat predicting none (1.15 against 1.26 J/m²). The work functions of 41 faces, nearly all of elements, were 0.31 eV off, and 0.11 eV too low on average. Works between other compounds, and the distance, are unchecked. About a fifth of the library was added after this comparison: most of its magnets, ordered alloys and semimetals, every crystal of over 24 atoms, and those with Pr, Nd or a noble gas.", "properties": {"work of separation": {"bar": "missed, with an error in a change of 1.18 J/m², against a bar of 0.45 and 1.44 for predicting no change", "least_change_taken_as_resolved": "1.45 J/m²"}, "contact potential": {"bar": "missed, with an error in a change of 0.41 eV, against a bar of 0.30 and 0.82 for predicting no change", "least_change_taken_as_resolved": "0.45 eV"}}}, "warnings": ["Only those faces of Zr₉S₂ that have small cells were tried, so it may have one of lower energy.", "Nothing tests how far the two crystals would react in time, or whether this interface could be grown. Other faces, endings or oxygen contents can give very different values."], "caution": "Some of these results are doubtful; see the notes after them.", "substrate": {"formula": "Zr9S2", "space_group": "I4_1/amd", "lattice_lengths_A": [9.785, 9.785, 19.189], "face": "(001)", "cells_in_the_ending": 1, "outer_planes_before_relaxing": "Zr₂, Zr₅ at 0.9 Å, Zr at 1.2 Å, Zr₂ at 2.0 Å", "on_the_relaxed_bare_face": "each element's outermost atom lies at a depth of 0.0 Å for Zr and 3.2 Å for S", "bare_work_function_eV": 3.66}, "film": {"formula": "TaNi2", "space_group": "I4/mmm", "lattice_lengths_A": [3.135, 3.135, 7.807], "face": "(001)", "cells_in_the_ending": 1, "outer_planes_before_relaxing": "Ni, Ta at 1.3 Å, Ni at 2.6 Å", "on_the_relaxed_bare_face": "each element's outermost atom lies at a depth of 0.0 Å for Ni and 1.3 Å for Ta", "note": "The lattice lengths are the unstrained crystal's, and the bare levels the strained film's.", "bare_work_function_eV": 5.22}, "fit": "10 cells of TaNi₂(001) on 1 of Zr₉S₂(001), with [130] along [100], in 95.7 Å² and 156 atoms; the film is strained by −1.3% and −1.3% in the plane and +1.1% along its normal", "values": {"work_of_separation_J_per_m2": 4.41, "shortest_distance_across_A": 2.56, "contact_potential_eV": 1.56}, "standard_errors": {}, "definitions": {"work_of_separation_J_per_m2": "The energy to part the interface into two relaxed slabs, with the film still strained.", "shortest_distance_across_A": "The shortest distance between an atom of the substrate and one of the film.", "contact_potential_eV": "The film's work function less the substrate's, on the bare faces that join."}, "search": ["the learned potential PET-MAD, with D3's dispersion, relaxed 32 placings of 2 pairs of endings, and has a work of separation of 4.50 J/m² for this one", "Zr₉S₂ ends, before relaxing and in one cell of its face, in Zr₂, Zr₅ at 0.9 Å, Zr at 1.2 Å, Zr₂ at 2.0 Å", "TaNi₂ ends, before relaxing and in one cell of its face, in Ni, Ta at 1.3 Å, Ni at 2.6 Å"], "other_endings": ["in the same DFT with Zr₉S₂ ending in Zr₂, Zr₂ at 0.7 Å, S₄ at 1.1 Å, Zr₂ at 1.4 Å, which ranks 1.16 J/m² behind: contact potential +1.60 eV and work of separation 3.26 J/m², with a bare work function of 3.62 eV for Zr₉S₂ and Ni–S nearest across (its joined cell's furthest atom, of Ni, moved 1.18 Å)"], "bonding": "shortest distance across 2.56 Å (Ni–Zr, the film's atom first); contacts within 1.17 times their covalent radii and 0.7 Å of both atoms' shortest: Ni–Zr 37.6 per nm² at 2.56–3.11 Å, Ta–Zr 6.3 per nm² at 2.88–3.34 Å", "structure": {"cell_A": [[9.785, 0.0, 0.0], [0.0, 9.785, 0.0], [0.0, 0.0, 38.4]], "symbols": "Zr Zr Zr Zr S S S S Zr Zr Zr Zr Zr Zr Zr Zr Zr Zr Zr Zr Zr Zr Zr Zr Zr Zr S S S S Zr Zr Zr Zr Zr Zr Zr Zr Zr Zr Zr Zr Zr Zr Zr Zr Zr Zr S S S S Zr Zr Zr Zr Zr Zr Zr Zr Zr Zr Zr Zr Zr Zr Ni Ta Ni Ni Ta Ni Ni Ta Ni Ni Ta Ni Ni Ta Ni Ni Ta Ni Ni Ta Ni Ni Ta Ni Ni Ta Ni Ni Ta Ni Ni Ta Ni Ni Ta Ni Ni Ta Ni Ni Ta Ni Ni Ta Ni Ni Ta Ni Ni Ta Ni Ni Ta Ni Ni Ta Ni Ni Ta Ni Ni Ta Ni Ni Ta Ni Ni Ta Ni Ni Ta Ni Ni Ta Ni Ni Ta Ni Ni Ta Ni Ni Ta Ni Ni Ta Ni Ni Ta Ni", "substrate_atoms": 66, "positions_from_the_learned_potential_A": [[8.41, 4.89, 6.73], [1.37, 4.89, 6.73], [9.78, 1.94, 6.99], [9.78, 7.86, 6.99], [7.19, 7.24, 6.92], [7.19, 2.55, 6.92], [2.59, 2.55, 6.92], [2.59, 7.24, 6.92], [2.44, 0.0, 7.59], [7.34, 0.0, 7.59], [4.89, 7.91, 8.2], [4.89, 1.88, 8.2], [6.3, 4.89, 8.62], [3.49, 4.89, 8.61], [9.78, 4.89, 9.44], [7.94, 2.49, 9.49], [1.84, 2.49, 9.49], [1.84, 7.3, 9.49], [7.94, 7.3, 9.49], [0.0, 0.0, 9.48], [3.48, 0.0, 10.48], [6.3, 9.78, 10.47], [4.89, 6.58, 10.86], [4.89, 3.21, 10.87], [7.63, 4.89, 11.6], [2.15, 4.89, 11.6], [2.66, 7.55, 11.94], [2.66, 2.23, 11.94], [7.12, 2.23, 11.94], [7.12, 7.55, 11.94], [9.78, 2.74, 12.28], [9.78, 7.04, 12.28], [1.68, 0.0, 13.0], [8.11, 0.0, 13.0], [4.89, 8.35, 13.36], [4.89, 1.43, 13.36], [4.89, 4.89, 14.16], [7.34, 3.15, 14.34], [7.34, 6.64, 14.34], [2.45, 6.64, 14.34], [2.45, 3.15, 14.34], [0.0, 4.89, 14.52], [0.0, 1.41, 15.3], [0.0, 8.37, 15.3], [2.97, 9.78, 15.86], [6.81, 0.0, 15.85], [4.88, 7.4, 16.52], [4.9, 2.38, 16.53], [2.26, 2.35, 16.68], [2.24, 7.42, 16.66], [7.52, 7.44, 16.68], [7.55, 2.37, 16.66], [6.79, 4.9, 17.07], [3.0, 4.88, 17.07], [0.02, 3.44, 17.46], [9.77, 6.35, 17.46], [9.78, 9.77, 18.79], [7.46, 1.57, 19.02], [4.9, 0.01, 19.0], [2.33, 8.22, 19.02], [7.29, 7.94, 19.14], [5.14, 3.45, 19.46], [2.49, 1.84, 19.14], [4.64, 6.34, 19.46], [8.24, 4.9, 19.78], [1.55, 4.89, 19.77], [7.32, 2.45, 31.67], [8.3, 4.41, 30.41], [7.32, 2.45, 29.04], [8.3, 4.41, 27.77], [7.33, 2.45, 26.45], [6.37, 0.52, 25.11], [7.34, 2.47, 23.85], [8.4, 4.43, 22.6], [7.22, 2.73, 21.27], [8.3, 9.3, 31.67], [9.28, 1.47, 30.41], [8.3, 9.3, 29.04], [9.28, 1.47, 27.77], [8.31, 9.3, 26.45], [7.26, 7.39, 25.12], [8.29, 9.26, 23.76], [9.24, 1.51, 22.45], [8.46, 9.29, 21.11], [9.28, 6.36, 31.67], [0.47, 8.32, 30.41], [9.28, 6.37, 29.04], [0.48, 8.32, 27.77], [9.28, 6.37, 26.45], [8.38, 4.41, 25.14], [9.22, 6.49, 23.86], [0.52, 8.29, 22.45], [9.74, 7.17, 20.22], [4.39, 1.47, 31.67], [5.36, 3.43, 30.41], [4.39, 1.47, 29.04], [5.37, 3.43, 27.77], [4.39, 1.47, 26.45], [3.38, 9.27, 25.11], [4.36, 1.36, 23.76], [5.35, 3.42, 22.7], [4.46, 1.62, 21.18], [5.36, 8.32, 31.67], [6.34, 0.49, 30.41], [5.37, 8.32, 29.04], [6.35, 0.5, 27.77], [5.37, 8.32, 26.45], [4.43, 6.39, 25.17], [5.4, 8.44, 23.76], [6.38, 0.47, 22.33], [5.3, 8.18, 21.17], [6.34, 5.39, 31.67], [7.32, 7.34, 30.41], [6.35, 5.39, 29.04], [7.32, 7.34, 27.77], [6.35, 5.39, 26.45], [5.33, 3.41, 25.17], [6.45, 5.39, 23.88], [7.39, 7.31, 22.37], [6.19, 5.29, 21.32], [1.45, 0.49, 31.67], [2.43, 2.45, 30.41], [1.45, 0.5, 29.04], [2.43, 2.45, 27.77], [1.46, 0.5, 26.45], [0.5, 8.39, 25.13], [1.47, 0.55, 23.76], [2.37, 2.49, 22.37], [1.3, 0.5, 21.11], [2.43, 7.34, 31.67], [3.41, 9.3, 30.41], [2.43, 7.35, 29.04], [3.41, 9.3, 27.77], [2.43, 7.34, 26.45], [1.38, 5.4, 25.14], [2.42, 7.33, 23.84], [3.38, 9.33, 22.33], [2.55, 7.06, 21.27], [3.41, 4.41, 31.67], [4.39, 6.36, 30.41], [3.41, 4.41, 29.04], [4.39, 6.37, 27.77], [3.41, 4.41, 26.45], [2.5, 2.41, 25.12], [3.31, 4.41, 23.88], [4.42, 6.38, 22.69], [3.58, 4.5, 21.31], [0.47, 3.43, 31.67], [1.45, 5.38, 30.41], [0.48, 3.43, 29.04], [1.45, 5.39, 27.77], [0.48, 3.43, 26.45], [9.26, 1.41, 25.13], [0.54, 3.31, 23.86], [1.35, 5.36, 22.59], [0.04, 2.62, 20.21]], "relaxed_positions_A": [[8.41, 4.89, 6.73], [1.37, 4.89, 6.73], [9.78, 1.94, 6.99], [9.78, 7.86, 6.99], [7.19, 7.24, 6.92], [7.19, 2.55, 6.92], [2.59, 2.55, 6.92], [2.59, 7.24, 6.92], [2.44, 0.0, 7.59], [7.34, 0.0, 7.59], [4.89, 7.91, 8.2], [4.89, 1.88, 8.2], [6.3, 4.89, 8.62], [3.49, 4.89, 8.61], [9.78, 4.89, 9.44], [7.94, 2.49, 9.49], [1.84, 2.49, 9.49], [1.84, 7.3, 9.49], [7.94, 7.3, 9.49], [0.0, 0.0, 9.48], [3.48, 0.0, 10.48], [6.3, 9.78, 10.47], [4.89, 6.58, 10.86], [4.89, 3.21, 10.87], [7.63, 4.89, 11.6], [2.15, 4.89, 11.6], [2.66, 7.55, 11.94], [2.66, 2.23, 11.94], [7.12, 2.23, 11.94], [7.12, 7.55, 11.94], [9.78, 2.74, 12.28], [9.78, 7.04, 12.28], [1.68, 0.0, 13.0], [8.11, 0.0, 13.0], [4.89, 8.35, 13.36], [4.89, 1.43, 13.36], [4.89, 4.89, 14.16], [7.34, 3.15, 14.34], [7.34, 6.64, 14.34], [2.45, 6.64, 14.34], [2.45, 3.15, 14.34], [0.0, 4.89, 14.52], [0.01, 1.41, 15.32], [-0.01, 8.38, 15.32], [2.93, 9.79, 15.87], [6.85, -0.0, 15.87], [4.88, 7.47, 16.57], [4.9, 2.31, 16.57], [2.27, 2.38, 16.68], [2.25, 7.4, 16.66], [7.51, 7.4, 16.68], [7.53, 2.39, 16.66], [6.74, 4.89, 17.04], [3.04, 4.89, 17.04], [0.01, 3.44, 17.47], [9.77, 6.35, 17.47], [9.78, 9.77, 18.82], [7.47, 1.58, 19.0], [4.89, 0.01, 19.02], [2.32, 8.22, 19.0], [7.27, 7.88, 19.1], [5.14, 3.44, 19.45], [2.5, 1.91, 19.1], [4.64, 6.35, 19.45], [8.24, 4.88, 19.74], [1.53, 4.92, 19.74], [7.32, 2.45, 31.68], [8.3, 4.4, 30.43], [7.33, 2.45, 29.05], [8.3, 4.41, 27.78], [7.33, 2.45, 26.47], [6.36, 0.52, 25.1], [7.36, 2.44, 23.85], [8.42, 4.44, 22.58], [7.23, 2.71, 21.29], [8.3, 9.3, 31.68], [9.28, 1.47, 30.43], [8.3, 9.3, 29.05], [9.28, 1.47, 27.78], [8.31, 9.3, 26.47], [7.29, 7.37, 25.12], [8.31, 9.29, 23.75], [9.25, 1.51, 22.42], [8.41, 9.28, 21.12], [9.28, 6.36, 31.68], [0.47, 8.32, 30.43], [9.28, 6.36, 29.05], [0.48, 8.32, 27.78], [9.28, 6.36, 26.47], [8.35, 4.41, 25.14], [9.27, 6.48, 23.88], [0.51, 8.28, 22.42], [9.71, 7.13, 20.26], [4.39, 1.47, 31.68], [5.37, 3.42, 30.43], [4.39, 1.47, 29.05], [5.37, 3.43, 27.78], [4.39, 1.47, 26.47], [3.4, 9.27, 25.1], [4.34, 1.39, 23.79], [5.35, 3.41, 22.71], [4.42, 1.62, 21.23], [5.37, 8.32, 31.68], [6.34, 0.49, 30.43], [5.37, 8.32, 29.05], [6.35, 0.49, 27.78], [5.37, 8.32, 26.47], [4.41, 6.37, 25.18], [5.42, 8.4, 23.79], [6.38, 0.47, 22.39], [5.35, 8.18, 21.23], [6.34, 5.38, 31.68], [7.32, 7.34, 30.43], [6.35, 5.39, 29.05], [7.33, 7.34, 27.78], [6.35, 5.39, 26.47], [5.35, 3.42, 25.18], [6.43, 5.39, 23.89], [7.43, 7.29, 22.39], [6.21, 5.28, 21.34], [1.45, 0.49, 31.68], [2.43, 2.45, 30.43], [1.45, 0.49, 29.05], [2.43, 2.45, 27.78], [1.46, 0.49, 26.47], [0.49, 8.37, 25.14], [1.46, 0.5, 23.75], [2.33, 2.5, 22.39], [1.36, 0.5, 21.12], [2.43, 7.34, 31.68], [3.41, 9.3, 30.43], [2.43, 7.34, 29.05], [3.41, 9.3, 27.78], [2.44, 7.34, 26.47], [1.42, 5.38, 25.14], [2.41, 7.35, 23.85], [3.39, 9.32, 22.39], [2.54, 7.08, 21.29], [3.41, 4.4, 31.68], [4.39, 6.36, 30.43], [3.41, 4.41, 29.05], [4.39, 6.36, 27.78], [3.41, 4.41, 26.47], [2.47, 2.42, 25.12], [3.34, 4.41, 23.89], [4.41, 6.38, 22.71], [3.56, 4.51, 21.34], [0.47, 3.43, 31.68], [1.45, 5.38, 30.43], [0.48, 3.43, 29.05], [1.46, 5.39, 27.78], [0.48, 3.43, 26.47], [9.27, 1.42, 25.14], [0.49, 3.31, 23.88], [1.34, 5.35, 22.58], [0.07, 2.67, 20.26]], "largest_force_eV_per_A": 0.044}, "notes_on_the_results": {"warnings": ["The joined cell has rearranged, moving an atom of Zr in Zr₉S₂ by 2.0 Å and an atom of Ni in TaNi₂ by 1.3 Å, and another search could end elsewhere.", "The crystals have begun to react or mix, and the values include that. These atoms have lost at least half of their shortest bonds to their own crystal, and are bonded to the other: 1 Zr of Zr₉S₂ (from S to Ni)."]}, "run_times": ["structure search with the learned potential PET-MAD and D3 (156 atoms): 432 s on 16 vCPUs (AMD EPYC).", "r²SCAN+rVV10 relaxation of a slab in our DFT code, 5 runs (66 to 156 atoms): 78 to 516 s each on 16 vCPUs (AMD EPYC).", "r²SCAN+rVV10 single point of a slab in our DFT code, 2 runs (156 atoms): 227 to 232 s each on 60 vCPUs (Intel Xeon).", "r²SCAN+rVV10 single point of a slab in our DFT code, 3 runs (66 to 90 atoms): 65 to 159 s each on 16 vCPUs (AMD EPYC, Intel Xeon)."]}